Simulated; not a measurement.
{"series": "A free film of polar orthorhombic (Pmn2₁) HfO2 with (010) faces, 6 layers of cations thick, at its crystal's own lattice, with n × (H2O taken up) on each face of the cell", "what_changes": "the number n", "about": "These values are gathered from the members' own records, and the series may have further members that aren't given here. A pair of members is compared in the methods that have both. The methods disagree on it if two put it in opposite orders, each by more than any stated margin, and it's otherwise too close to tell if one is within that margin. Signs are counted likewise. A percentage is null where the mean size is within the margin. Agreement between methods doesn't show that they're right.", "quantities": [{"quantity": "the mean surface energy of its two faces, against free H2O at 0 K, in J/m²", "methods_and_checks": ["Single points, in VASP unless another code is named, on r²SCAN+rVV10 structures that the learned potential PET-MAD searched, at 0 K with static nuclei. One-shot HSE06 is HSE06's energy and levels on r²SCAN+rVV10's orbitals, without self-consistency. r²SCAN+rVV10's adsorption energies of water, with no vibrations, against 10 heats measured on oxides' powders: 39% off on average (our mark is 25%), and 10 are too large in size; the changes between them are 59% off (mark 50%), and 26 of 33 go the right way. This missed our marks. r²SCAN+rVV10's adsorption energies of water and ammonia, with no vibrations, against 6 from thermal desorption off single faces of TiO2 and MgO: 24% off on average (our mark is 25%), and 5 are too large in size; the changes between them are 40% off (mark 50%), and 6 of 6 go the right way. This met our marks. r²SCAN+rVV10's surface energies with water, against 7 measured on powders: 62% off on average (our mark is 25%), and 0 are too large in size; the changes between them are 92% off (mark 50%), and 13 of 17 go the right way. This missed our marks. A search with twice the effort, from another seed, found a lower form, by over 0.02 J/m², in 3 of 34 films with an ending or moved ions that keep their phase. The largest gain was 0.09 J/m², or 8% of their mean surface energy. The records give the forms so found, but a film with no such start may have missed as much."], "members": [{"member": "n = 1", "note": "The levels' k-mesh misses the film's lowest empty level, so its electron affinity and gap aren't given.", "r²SCAN+rVV10": 0.552, "r²SCAN": 0.406, "PBEsol": 0.353, "LDA": 0.316, "one-shot HSE06": 0.403, "HSE06": 0.4}, {"member": "n = 2", "note": "It lies on another cut of the crystal than the one that breaks the fewest bonds, on which it ended higher or left its phase. Like films may lie on either cut, and a difference between them can be mainly due to that. The bare film that its change counts from lies on another cut of the crystal, so that change includes rearranging the film from one cut to the other. The levels' k-mesh misses the film's lowest empty level, so its electron affinity and gap aren't given.", "r²SCAN+rVV10": -0.064, "r²SCAN": -0.116, "PBEsol": -0.15, "LDA": -0.474, "one-shot HSE06": -0.019, "HSE06": -0.023}], "agreement": {"margin": 0.02, "all methods": {"on_each_member's_sign": {"agree": 1, "disagree": 0, "too_close_to_tell": 1}, "on_each_pair's_order": {"agree": 1, "disagree": 0}}, "r²SCAN against r²SCAN+rVV10": {"on_each_member's_sign": {"agree": 2, "disagree": 0}, "on_each_pair's_order": {"agree": 1, "disagree": 0}, "mean_difference": -0.099, "mean_absolute_difference_as_percent_of_the_mean_size": 32.1, "mean_absolute_difference_in_changes_between_members_as_percent_of_their_mean_size": 15.3}, "PBEsol against r²SCAN+rVV10": {"on_each_member's_sign": {"agree": 2, "disagree": 0}, "on_each_pair's_order": {"agree": 1, "disagree": 0}, "mean_difference": -0.143, "mean_absolute_difference_as_percent_of_the_mean_size": 46.3, "mean_absolute_difference_in_changes_between_members_as_percent_of_their_mean_size": 18.3}, "LDA against r²SCAN+rVV10": {"on_each_member's_sign": {"agree": 2, "disagree": 0}, "on_each_pair's_order": {"agree": 1, "disagree": 0}, "mean_difference": -0.323, "mean_absolute_difference_as_percent_of_the_mean_size": 104.9, "mean_absolute_difference_in_changes_between_members_as_percent_of_their_mean_size": 28.2}, "one-shot HSE06 against r²SCAN+rVV10": {"on_each_member's_sign": {"agree": 1, "disagree": 0, "too_close_to_tell": 1}, "on_each_pair's_order": {"agree": 1, "disagree": 0}, "mean_difference": -0.052, "mean_absolute_difference_as_percent_of_the_mean_size": 31.5, "mean_absolute_difference_in_changes_between_members_as_percent_of_their_mean_size": 31.5}, "HSE06 against r²SCAN+rVV10": {"on_each_member's_sign": {"agree": 2, "disagree": 0}, "on_each_pair's_order": {"agree": 1, "disagree": 0}, "mean_difference": -0.0555, "mean_absolute_difference_as_percent_of_the_mean_size": 31.3, "mean_absolute_difference_in_changes_between_members_as_percent_of_their_mean_size": 31.3}}}, {"quantity": "the film's energy over the compound's usual crystal, against free H2O at 0 K, in meV per cation", "methods_and_checks": ["Single points, in VASP unless another code is named, on r²SCAN+rVV10 structures that the learned potential PET-MAD searched, at 0 K with static nuclei. One-shot HSE06 is HSE06's energy and levels on r²SCAN+rVV10's orbitals, without self-consistency. r²SCAN+rVV10's adsorption energies of water, with no vibrations, against 10 heats measured on oxides' powders: 39% off on average (our mark is 25%), and 10 are too large in size; the changes between them are 59% off (mark 50%), and 26 of 33 go the right way. This missed our marks. r²SCAN+rVV10's adsorption energies of water and ammonia, with no vibrations, against 6 from thermal desorption off single faces of TiO2 and MgO: 24% off on average (our mark is 25%), and 5 are too large in size; the changes between them are 40% off (mark 50%), and 6 of 6 go the right way. This met our marks. r²SCAN+rVV10's surface energies with water, against 7 measured on powders: 62% off on average (our mark is 25%), and 0 are too large in size; the changes between them are 92% off (mark 50%), and 13 of 17 go the right way. This missed our marks. A search with twice the effort, from another seed, found a lower form, by over 0.02 J/m², in 3 of 34 films with an ending or moved ions that keep their phase. The largest gain was 0.09 J/m², or 8% of their mean surface energy. The records give the forms so found, but a film with no such start may have missed as much."], "members": [{"member": "n = 1", "note": "The levels' k-mesh misses the film's lowest empty level, so its electron affinity and gap aren't given.", "r²SCAN+rVV10": 257.9, "r²SCAN": 233.9, "PBEsol": 210.0, "LDA": 185.7, "one-shot HSE06": 244.3, "HSE06": 243.0}, {"member": "n = 2", "note": "It lies on another cut of the crystal than the one that breaks the fewest bonds, on which it ended higher or left its phase. Like films may lie on either cut, and a difference between them can be mainly due to that. The bare film that its change counts from lies on another cut of the crystal, so that change includes rearranging the film from one cut to the other. The levels' k-mesh misses the film's lowest empty level, so its electron affinity and gap aren't given.", "r²SCAN+rVV10": 92.7, "r²SCAN": 94.0, "PBEsol": 74.8, "LDA": -26.2, "one-shot HSE06": 131.2, "HSE06": 129.3}], "agreement": {"margin": 3.0, "all methods": {"on_each_member's_sign": {"agree": 1, "disagree": 1}, "on_each_pair's_order": {"agree": 1, "disagree": 0}}, "r²SCAN against r²SCAN+rVV10": {"on_each_member's_sign": {"agree": 2, "disagree": 0}, "on_each_pair's_order": {"agree": 1, "disagree": 0}, "mean_difference": -11.3, "mean_absolute_difference_as_percent_of_the_mean_size": 7.2, "mean_absolute_difference_in_changes_between_members_as_percent_of_their_mean_size": 15.3}, "PBEsol against r²SCAN+rVV10": {"on_each_member's_sign": {"agree": 2, "disagree": 0}, "on_each_pair's_order": {"agree": 1, "disagree": 0}, "mean_difference": -32.9, "mean_absolute_difference_as_percent_of_the_mean_size": 18.8, "mean_absolute_difference_in_changes_between_members_as_percent_of_their_mean_size": 18.2}, "LDA against r²SCAN+rVV10": {"on_each_member's_sign": {"agree": 1, "disagree": 1}, "on_each_pair's_order": {"agree": 1, "disagree": 0}, "mean_difference": -95.5, "mean_absolute_difference_as_percent_of_the_mean_size": 54.5, "mean_absolute_difference_in_changes_between_members_as_percent_of_their_mean_size": 28.3}, "one-shot HSE06 against r²SCAN+rVV10": {"on_each_member's_sign": {"agree": 2, "disagree": 0}, "on_each_pair's_order": {"agree": 1, "disagree": 0}, "mean_difference": 12.5, "mean_absolute_difference_as_percent_of_the_mean_size": 14.9, "mean_absolute_difference_in_changes_between_members_as_percent_of_their_mean_size": 31.5}, "HSE06 against r²SCAN+rVV10": {"on_each_member's_sign": {"agree": 2, "disagree": 0}, "on_each_pair's_order": {"agree": 1, "disagree": 0}, "mean_difference": 10.9, "mean_absolute_difference_as_percent_of_the_mean_size": 14.7, "mean_absolute_difference_in_changes_between_members_as_percent_of_their_mean_size": 31.2}}}, {"quantity": "the crystal's ionisation energy through the film's faces, as their mean, in eV", "methods_and_checks": ["Single points, in VASP unless another code is named, on r²SCAN+rVV10 structures that the learned potential PET-MAD searched, at 0 K with static nuclei. One-shot HSE06 is HSE06's energy and levels on r²SCAN+rVV10's orbitals, without self-consistency. The crystals' ionisation energies in HSE06, one-shot or self-consistent, against 9 from photoemission on oxides and GaN: 7% off on average (our mark is 10%), and 3 are too large in size; the changes between them are 71% off (mark 50%), and 24 of 27 go the right way. This missed our marks. A search with twice the effort, from another seed, found a lower form, by over 0.02 J/m², in 3 of 34 films with an ending or moved ions that keep their phase. The largest gain was 0.09 J/m², or 8% of their mean surface energy. The records give the forms so found, but a film with no such start may have missed as much. With hydrogen on the faces, the levels depend on which of several nearly tied arrangements is lowest. In 33 of our first 94 watered films with several forms, those within 0.1 eV of each other differed by over 0.5 eV in the vacuum's step, and by up to 1.9 eV, or 30% of an ionisation energy. One-shot gaps are wider than self-consistent ones by 10% in TiO2, 32% in CeO2, and within 5% of them in our other compounds that had both."], "members": [{"member": "n = 1", "note": "The levels' k-mesh misses the film's lowest empty level, so its electron affinity and gap aren't given.", "r²SCAN+rVV10": 6.8, "one-shot HSE06": 7.56, "HSE06": 7.54}, {"member": "n = 2", "note": "It lies on another cut of the crystal than the one that breaks the fewest bonds, on which it ended higher or left its phase. Like films may lie on either cut, and a difference between them can be mainly due to that. The bare film that its change counts from lies on another cut of the crystal, so that change includes rearranging the film from one cut to the other. The levels' k-mesh misses the film's lowest empty level, so its electron affinity and gap aren't given.", "r²SCAN+rVV10": 5.99, "one-shot HSE06": 6.75, "HSE06": 6.76}], "agreement": {"margin": 0.05, "all methods": {"on_each_member's_sign": {"agree": 2, "disagree": 0}, "on_each_pair's_order": {"agree": 1, "disagree": 0}}, "one-shot HSE06 against r²SCAN+rVV10": {"on_each_member's_sign": {"agree": 2, "disagree": 0}, "on_each_pair's_order": {"agree": 1, "disagree": 0}, "mean_difference": 0.76, "mean_absolute_difference_as_percent_of_the_mean_size": 11.9, "mean_absolute_difference_in_changes_between_members_as_percent_of_their_mean_size": 0.0}, "HSE06 against r²SCAN+rVV10": {"on_each_member's_sign": {"agree": 2, "disagree": 0}, "on_each_pair's_order": {"agree": 1, "disagree": 0}, "mean_difference": 0.755, "mean_absolute_difference_as_percent_of_the_mean_size": 11.8, "mean_absolute_difference_in_changes_between_members_as_percent_of_their_mean_size": 3.7}}}, {"quantity": "the energy of the change from the bare film, against free H2O at 0 K, in eV for each (H2O taken up)", "methods_and_checks": ["Single points, in VASP unless another code is named, on r²SCAN+rVV10 structures that the learned potential PET-MAD searched, at 0 K with static nuclei. One-shot HSE06 is HSE06's energy and levels on r²SCAN+rVV10's orbitals, without self-consistency. r²SCAN+rVV10's adsorption energies of water, with no vibrations, against 10 heats measured on oxides' powders: 39% off on average (our mark is 25%), and 10 are too large in size; the changes between them are 59% off (mark 50%), and 26 of 33 go the right way. This missed our marks. r²SCAN+rVV10's adsorption energies of water and ammonia, with no vibrations, against 6 from thermal desorption off single faces of TiO2 and MgO: 24% off on average (our mark is 25%), and 5 are too large in size; the changes between them are 40% off (mark 50%), and 6 of 6 go the right way. This met our marks. r²SCAN+rVV10's surface energies with water, against 7 measured on powders: 62% off on average (our mark is 25%), and 0 are too large in size; the changes between them are 92% off (mark 50%), and 13 of 17 go the right way. This missed our marks. A search with twice the effort, from another seed, found a lower form, by over 0.02 J/m², in 3 of 34 films with an ending or moved ions that keep their phase. The largest gain was 0.09 J/m², or 8% of their mean surface energy. The records give the forms so found, but a film with no such start may have missed as much."], "members": [{"member": "n = 1", "note": "The levels' k-mesh misses the film's lowest empty level, so its electron affinity and gap aren't given.", "r²SCAN+rVV10": -1.226, "r²SCAN": -1.022, "PBEsol": -1.04, "LDA": -1.554, "one-shot HSE06": -0.762, "HSE06": -0.765}, {"member": "n = 2", "note": "It lies on another cut of the crystal than the one that breaks the fewest bonds, on which it ended higher or left its phase. Like films may lie on either cut, and a difference between them can be mainly due to that. The bare film that its change counts from lies on another cut of the crystal, so that change includes rearranging the film from one cut to the other. The levels' k-mesh misses the film's lowest empty level, so its electron affinity and gap aren't given.", "r²SCAN+rVV10": -1.109, "r²SCAN": -0.931, "PBEsol": -0.926, "LDA": -1.413, "one-shot HSE06": -0.72, "HSE06": -0.723}], "agreement": {"margin": 0.03, "all methods": {"on_each_member's_sign": {"agree": 2, "disagree": 0}, "on_each_pair's_order": {"agree": 1, "disagree": 0}}, "r²SCAN against r²SCAN+rVV10": {"on_each_member's_sign": {"agree": 2, "disagree": 0}, "on_each_pair's_order": {"agree": 1, "disagree": 0}, "mean_difference": 0.191, "mean_absolute_difference_as_percent_of_the_mean_size": 16.4, "mean_absolute_difference_in_changes_between_members_as_percent_of_their_mean_size": 22.2}, "PBEsol against r²SCAN+rVV10": {"on_each_member's_sign": {"agree": 2, "disagree": 0}, "on_each_pair's_order": {"agree": 1, "disagree": 0}, "mean_difference": 0.184, "mean_absolute_difference_as_percent_of_the_mean_size": 15.8, "mean_absolute_difference_in_changes_between_members_as_percent_of_their_mean_size": 2.6}, "LDA against r²SCAN+rVV10": {"on_each_member's_sign": {"agree": 2, "disagree": 0}, "on_each_pair's_order": {"agree": 1, "disagree": 0}, "mean_difference": -0.316, "mean_absolute_difference_as_percent_of_the_mean_size": 27.1, "mean_absolute_difference_in_changes_between_members_as_percent_of_their_mean_size": 20.5}, "one-shot HSE06 against r²SCAN+rVV10": {"on_each_member's_sign": {"agree": 2, "disagree": 0}, "on_each_pair's_order": {"agree": 1, "disagree": 0}, "mean_difference": 0.426, "mean_absolute_difference_as_percent_of_the_mean_size": 36.5, "mean_absolute_difference_in_changes_between_members_as_percent_of_their_mean_size": 64.1}, "HSE06 against r²SCAN+rVV10": {"on_each_member's_sign": {"agree": 2, "disagree": 0}, "on_each_pair's_order": {"agree": 1, "disagree": 0}, "mean_difference": 0.423, "mean_absolute_difference_as_percent_of_the_mean_size": 36.3, "mean_absolute_difference_in_changes_between_members_as_percent_of_their_mean_size": 64.1}}}, {"quantity": "the mean surface stress, in N/m", "methods_and_checks": ["Single points, in VASP unless another code is named, on r²SCAN+rVV10 structures that the learned potential PET-MAD searched, at 0 K with static nuclei. One-shot HSE06 is HSE06's energy and levels on r²SCAN+rVV10's orbitals, without self-consistency. It hasn't been checked against measurements. A search with twice the effort, from another seed, found a lower form, by over 0.02 J/m², in 3 of 34 films with an ending or moved ions that keep their phase. The largest gain was 0.09 J/m², or 8% of their mean surface energy. The records give the forms so found, but a film with no such start may have missed as much."], "members": [{"member": "n = 1", "note": "The levels' k-mesh misses the film's lowest empty level, so its electron affinity and gap aren't given.", "r²SCAN+rVV10": 1.62}, {"member": "n = 2", "note": "It lies on another cut of the crystal than the one that breaks the fewest bonds, on which it ended higher or left its phase. Like films may lie on either cut, and a difference between them can be mainly due to that. The bare film that its change counts from lies on another cut of the crystal, so that change includes rearranging the film from one cut to the other. The levels' k-mesh misses the film's lowest empty level, so its electron affinity and gap aren't given.", "r²SCAN+rVV10": -3.28}]}, {"quantity": "the polar shift in the film's middle, as a percentage of the crystal's", "methods_and_checks": ["Single points, in VASP unless another code is named, on r²SCAN+rVV10 structures that the learned potential PET-MAD searched, at 0 K with static nuclei. One-shot HSE06 is HSE06's energy and levels on r²SCAN+rVV10's orbitals, without self-consistency. It hasn't been checked against measurements. A search with twice the effort, from another seed, found a lower form, by over 0.02 J/m², in 3 of 34 films with an ending or moved ions that keep their phase. The largest gain was 0.09 J/m², or 8% of their mean surface energy. The records give the forms so found, but a film with no such start may have missed as much. With hydrogen on the faces, the levels depend on which of several nearly tied arrangements is lowest. In 33 of our first 94 watered films with several forms, those within 0.1 eV of each other differed by over 0.5 eV in the vacuum's step, and by up to 1.9 eV, or 30% of an ionisation energy."], "members": [{"member": "n = 1", "note": "The levels' k-mesh misses the film's lowest empty level, so its electron affinity and gap aren't given.", "r²SCAN+rVV10": 99.0}, {"member": "n = 2", "note": "It lies on another cut of the crystal than the one that breaks the fewest bonds, on which it ended higher or left its phase. Like films may lie on either cut, and a difference between them can be mainly due to that. The bare film that its change counts from lies on another cut of the crystal, so that change includes rearranging the film from one cut to the other. The levels' k-mesh misses the film's lowest empty level, so its electron affinity and gap aren't given.", "r²SCAN+rVV10": 101.0}]}]}